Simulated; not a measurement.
{"formula": "NaBC4N4", "space_group": "Fd-3m", "property": "orbital make-up of the electronic states", "method": {"name": "r²SCAN, with Löwdin's projections of the states", "program": "our DFT code", "known_error": "In our tests on 61 crystals, our DFT code and VASP agreed within 0.05 eV on a centre and 1 point on a share nine times in ten, but another choice of orbitals often changes a share by 10 to 60% of itself, and typically moves a centre by 0.1 eV, or by 0.3 for an early metal's d and 0.7 for a metal's p."}, "notes": ["Our DFT code projects the states on free atoms' orbitals, made orthogonal by Löwdin's method, and our own script averages over energy, so counts and shares are approximate.", "A shell's centre is the mean energy of the middle 80% of its filled states, over all its element's atoms, and its marks are the means around their 10% and 90% points. Its count includes its share of the bonds, so a formally empty shell has one too.", "What a shell has below the lowest energy that is counted, as in the 2s bands of N, O and F, is left out, so its count can be short.", "Energies are from the valence-band top, and states are counted down to −12 eV. A shell may have gaps between its marks, so its centre is a mean and needn't be a level. Weight in a distant band can pull a mark far out, and the centre too.", "The shares of the highest filled and the lowest empty state are means over any states that are degenerate with them. Those within 0.3 eV can differ, since a flatter band nearby can outweigh that state.", "The rest of the states lies in shells that aren't named, such as most elements' outer s, or in no orbital, as between the atoms. Most metals' empty p shells aren't projected on, so their neighbours' counts and shares take in part of that weight.", "The remaining notes are on the crystal's structure and ground state.", "The gap in r²SCAN is typically 20 to 30% too narrow, by our tests."], "structure": {"origin_choice": 2, "cell": {"a": 11.789}, "sites": [["Na", "8a", 0.125, 0.125, 0.125], ["B", "8b", 0.375, 0.375, 0.375], ["C", "32e", 0.2974, 0.2974, 0.2974], ["N", "32e", 0.241, 0.241, 0.241]], "relaxed_in": "r²SCAN", "starting_structure": "a measured one from the Crystallography Open Database"}, "values": {"filled_shells": {"B 2p": {"electrons_per_atom": 2.3, "centre_eV": -4.29, "lower_mark_eV": -4.7, "upper_mark_eV": -0.9}, "C 2p": {"electrons_per_atom": 2.5, "centre_eV": -1.5, "lower_mark_eV": -6.9, "upper_mark_eV": -0.1}, "N 2p": {"electrons_per_atom": 3.5, "centre_eV": -0.66, "lower_mark_eV": -1.6, "upper_mark_eV": -0.1}}, "shares_within_0.3_eV_of_the_valence_band_top_percent": {"N 2p": 58, "C 2p": 36, "B 2p": 2, "the rest": 5}, "shares_within_0.3_eV_of_the_conduction_band_bottom_percent": {"N 2p": 40, "C 2p": 37, "B 2p": 5, "the rest": 17}, "shares_of_the_highest_filled_state_percent": {"N 2p": 55, "C 2p": 35, "B 2p": 3, "the rest": 7}, "shares_of_the_lowest_empty_state_percent": {"N 2p": 40, "C 2p": 38, "B 2p": 5, "the rest": 16}}, "ground_state": {"method": "r²SCAN", "program": "our DFT code", "energy_above_hull_meV_per_atom": 437, "magnetic_order": "none"}, "run_times": {"this_property": ["Our DFT code, r²SCAN single point with density of states (20 atoms, 4×4×4 k-mesh, 8×8×8 k-mesh for the density of states): 9 s on 16 vCPUs (AMD EPYC)."]}}